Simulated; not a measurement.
{"film": "Ir", "face": "Ir(111)", "precursor": "Ir(C2H4)2(acac)", "co_reactants": ["chd"], "abbreviations": {"Hacac": "acetylacetone (enol), C5H8O2", "acac": "acetylacetonate, C5H7O2", "chd": "1,3-cyclohexadiene, C6H8", "C6H6": "benzene, C6H6"}, "about": "A calculated cycle of thermal atomic layer deposition (ALD), in growth on one face of the film itself, so it says nothing of nucleation on another material. Its values are calculated, and use a measurement only where they say so. The precursor and the process may never have been tried, and volatility wasn't calculated. * marks an adsorbed species, (g) a gas and (s) a solid. Formulas show which atoms are joined, and no multiple bonds.", "caveat": "In rev-vdW-DF2's tests of this slab with Cl, CO and an adatom, a finer k-mesh than the energies' moved an energy of adsorption by up to 0.02 eV (1.0%), a wider cell (where the site was the same) by 0.05 eV (2.3%), and more held layers by 0.06 eV (2.9%), where the percentages are of those energies' mean size.", "series": ["Thermal ALD on Ir(111) with chd, in which the metal's precursor changes", "Thermal ALD on Ir(111) from Ir(C2H4)2(acac), in which the co-reactant changes", "Thermal ALD from Ir(C2H4)2(acac) and chd, in which the film or its face changes"], "conditions": "Ir(C2H4)2(acac) at 10 Pa for 2 s, then chd at 100 Pa for 10 s, each followed by 5 s in vacuum.", "method": {"slab": "The slab was cut from the crystal at rev-vdW-DF2's lattice (a = 3.859 Å), and is 11.1 Å thick, with its lowest 67% of atoms held.", "dft": "Plane-wave PAW DFT in our DFT code. Each adsorbed fragment and each step was calculated alone on a slab about 11 to 14 Å wide. Learned potentials proposed poses and paths, and rev-vdW-DF2 gave the structures and the adsorbates' harmonic vibrations. r²SCAN+rVV10, optB88-vdW and RPBE are single points on those. optB88-vdW is close kin to rev-vdW-DF2, so their agreement shows little. RPBE has no dispersion, and can leave a molecule unbound on those structures, which acts as a false barrier to its landing, so its kinetics means little for bulky precursors.", "network": "The steps were listed by rule: the loss of each ligand, the scissions of small fragments, chosen transfers of H and of ligands, and the ways to volatile products. A step outside that list may be faster. A metal complex or silane that any of our cycles doses is taken only in the pose in which it lands, even where a step makes it on the face. Some have a form that is lower by 0.2 to about 2 eV, so such a step can be far too slow. A larger ligand breaks down only by the one or two routes that a rough search with the learned potential PET-MAD found easiest, and takes H in one order. That choice matters: for one Ru precursor, adding other cycles' carbon fragments cut the growth 7 to 600 times, and the precursor's own deposition thousands of times.", "rates": "Harmonic transition-state theory, on the adsorbates' own modes less a saddle's lowest, with those under 50 cm⁻¹ raised to that, and ideal gases with their full entropy. There's no tunnelling, and equivalent paths count once. Diffusion and a molecule's landing in its adsorbed state are assumed to have no barrier. An atom joins or leaves a solid, with no barrier, as a bare adatom. On a flat face a lone one usually lies well above the solid, so the last ligand may leave more easily at a real step or island. A metal atom can also do so with one of the face's O, as at a kink, and in a further run with one halogen. Either can give etching, which may or may not be real. Where DFT's layers of a compound film's own elements, or of Al or Zn, gather into islands, atoms also pass straight between those and the solids, which can speed etching as well as growth, though a step's values are a lone adatom's. Other atoms first have to leave theirs.", "simulation": "Our own mean-field rate equations, with 15 sites a nm² and nothing fitted to measurements, ran from the clean face for up to 100 cycles. Residues can go on building up for thousands, so even a growth that isn't marked as still changing may later fall, or stop. By-products never return, one with a metal, Si or B but no C or H leaves no faster than its vapour pressure in that functional allows (where it isn't also a reactant, and the calculated solids and 100 Pa of O2 can make it up; RPBE's is often many powers of ten above the others', and can give false etching), and the face keeps its structure. In a cycle, residues stay on top and block the face, and a solid that their chemical potentials favour is only noted. The precursor was also run by itself, on the steps that all its cycles on this face share, and once more with its metal's carbides, nitrides, oxides and phosphides free to grow and one atomic layer of the film within reach. Any carbon of its own can also become graphite, with no barrier, in a third such run, and in no other. In those three its own O, and its N except on a nitride, are crowded as its other fragments are. No other solid has a surface of its own, so the model can miss the growth of an oxide that ends a real window. The cycles ended sooner only where they repeated exactly, or were very slow to integrate. Any others are marked as still changing if their deposit varied by over 5% plus 0.005 atoms a nm² in the last 30, unless they swing. A swing's mean can depend on the time steps. Bare foreign adatoms that are under 1e-20 a site name no solid, unless the face also holds islands of them, or bare carbon chains.", "crowding": "A fragment's binding weakens as in DFT's layers of it, or of one with the same two or more atoms other than H, and steeply beyond the densest, which a small cell can make too sharp for a large ligand. Any other, and NH3, is raised by the layer's spreading pressure times its van der Waals footprint, and if it's volatile by at most its binding. Any attraction in DFT's layers is left out, unless single atoms gather into islands. A gas with a calculated vapour pressure counts as volatile above 1e-4 Pa, a sharp switch that can itself start or stop the growth. Only this cycle's own layers lend their curves, so another cycle on this face may crowd the same fragment differently. A molecule that may lie on top of the layer takes almost no room, so one that evaporates slowly can pile up past a layer. A metal complex's saddle is raised as its reactants are, and any other by the mean of its two sides. There are no hydrogen bonds between unlike species, so NH3 and H2O are hindered too much. In 5678 of our rev-vdW-DF2 calculations of a fragment or a saddle in a layer of another, made after this rule was chosen, the mean rise was 0.52 eV, and 0.80 eV by this rule, whose mean error was 0.50 eV (77% of the rises' mean size). 40% of those layers were of O, CO, Cl or F, and 75% on pure metals. A full layer can jam, since a step's products need their whole size in it, which can give a false lack of growth. Growth can be very sensitive to those sizes: making one residue 7% smaller cut one cycle's a hundredfold, and giving fragments that differ only in H their own sizes, in place of one, moved some onsets by over 200 K, in several functionals alike. The model also assumes that H crowds only H, that bare metal atoms crowd only each other, that a co-reactant's own O, N, halogen, Si, B, Al or Zn species crowd only each other (but for O beside a halide or oxide precursor), and that all the rest crowd each other. In DFT's layers those groups do crowd each other. The assumption stands in for a real layer's defects and for reactions on top of it, so the groups' amounts can add up to more than a real face holds. One further run has a single group. Where a layer was calculated in two cells, and its lone fragment binds more strongly in the wider one than in the narrower, that gain is left out, as is any smaller repulsion."}, "checks_against_measurements": ["This model missed our pass mark against published processes (70% of each outcome right, and temperatures within 50 K, better than guessing their median and 75% in order). So did an earlier version, whose cases guided its changes. It ran at its own doses, on flat faces, and is fitted to no case, but wasn't built blind to any. Growth counted, self-limited or not, at any temperature that the paper tried, unless one foreign solid stayed favoured. The figures are rev-vdW-DF2's. Its new cases are too few for a pass. Of 6 processes that grew the metal, it grew it in 3, but all of those are just old cases with one more dose. In 6 that grew an oxide or a nitride, it grew no metal, but nothing else either. For 7 precursors, its temperatures of decomposition were a mean 219 K from the published ones (42% of the absolute temperature; +162 K with its sign), or 120 K (23%; +40 K) if their carbon can become graphite, against 85 K for guessing their median. Many of the published ones are only upper bounds, and one is disputed. On the old cases, which are no test of the changes, it grew the metal in 19 of the 24 that did (RPBE in 4, and rev-vdW-DF2 in 2 if every adsorbate crowds every other), and wrongly in 3 of the 11 that didn't. It was off by 78 K (16%; +58 K) in 18 lowest reported temperatures of growth, against 47 K for guessing, and by 267 K (50%; +255 K) in 8 of decomposition, or 126 K (24%; +37 K) with graphite, against 86 K. Temperatures outside 50 to 650 °C count as those ends, and without graphite 9 of the 15 precursors didn't decompose below 650 °C. Most of the processes that grew the metal burn the ligands of Ru, Rh or Ir, and none confirms the model's growth from a chloride, or of a silicide or an aluminide.", "Against the tabulated enthalpies of 26 whole reactions of 12 precursors (halides, carbonyls and RuO₄), for each molecule of precursor, the mean absolute error was 1.57 eV (47% of the mean size) in rev-vdW-DF2, 1.59 (47%) in r²SCAN+rVV10, 1.94 (57%) in optB88-vdW and 1.76 (52%) in RPBE. Every one was too far uphill in every method, so the methods' spread doesn't show this error. VASP repeated three of them in all but RPBE, and was a further 0.05 to 0.36 eV uphill (2% to 13% of the error). In rev-vdW-DF2, 93 differences between them of over 0.3 eV (5.1 on average) were 15% off, and 95% had the right sign. So rev-vdW-DF2 missed our pass mark (0.5 eV and 15%). For 3 that burn two precursors' ligands, the mean absolute error was 5.53 eV (8.9% of the mean size) in rev-vdW-DF2, 4.46 (7.1%) in r²SCAN+rVV10, 5.67 (9.1%) in optB88-vdW and 4.88 (7.8%) in RPBE. So rev-vdW-DF2 missed our pass mark (the same).", "Against 15 barriers of small molecules on Ru, Rh, Ir and NiAl, derived from measurements (three are those of functionals that match molecular beams, one of them RPBE), the mean absolute error was 0.41 eV (46% of the mean size) in rev-vdW-DF2, 0.50 (55%) in r²SCAN+rVV10, 0.35 (39%) in optB88-vdW and 0.16 (18%) in RPBE. On average rev-vdW-DF2 put the 7 from the gas 0.56 eV (77%) too low, the 5 splittings on the surface 0.29 eV (31%) too low and the 3 recombinations 0.28 eV (22%) too high. In rev-vdW-DF2, 29 differences between them of over 0.2 eV (0.87 on average) were 58% off, and 86% had the right sign. So rev-vdW-DF2 missed our pass mark (0.2 eV and 25%, with differences under 50% off and 85% right in sign). RPBE met it. Trends between faces are barely tested. No measured case had a halogen, a precursor or a large ligand, or was on Mo or a silicide.", "Against 9 binding energies of H, O and small molecules on Ru, Rh and Ir, derived from measurements, the mean absolute error was 0.33 eV (29% of the mean size) in rev-vdW-DF2, 0.49 (43%) in r²SCAN+rVV10, 0.33 (29%) in optB88-vdW and 0.29 (25%) in RPBE. In rev-vdW-DF2, all of them were too strong. RPBE's error is mostly that of NH₃ and two alkanes, which it binds too weakly or not at all. In rev-vdW-DF2, 7 differences between them of over 0.2 eV (0.61 on average) were 25% off, and 100% had the right sign. So rev-vdW-DF2 missed our pass mark (0.2 eV and 25%, with differences under 50% off and 85% right in sign). Trends between faces are barely tested. No measured case had a halogen, a precursor or a large ligand, or was on Mo or a compound."], "this_network": {"fragments": 79, "steps": {"with a saddle": 103, "with no saddle on their lowest proposed path": 2, "with an estimated top": 3}, "layers": 12}, "how_steps_are_given": "Each functional's list is the reaction energy and the barrier (electronic, in eV), and log10 of the rate constant per second at 200, 300 and 400 °C. All are for the bare face, and count from reactants that lie apart, so crowding changes them. A rate is the constant times each reactant's coverage, and a landing's is for one site at its dose's pressure. The bonds and the prefactor are rev-vdW-DF2's, and the prefactor goes with the electronic barrier at 300 °C. The lists of fastest steps rank only scissions, chosen transfers and desorption, and not additions or most other reverse steps, which may be faster.", "cycle": {"simulation": "rev-vdW-DF2's at 400 °C", "outcome": "no growth of Ir, with solid C favoured", "route": "A closed route for one unit of film, which doesn't run at any useful rate. It's pieced together from the commonest steps in any of that simulation's cycles, with a preference for taking up a co-reactant and for ordinary by-products.", "net": {"reaction": "Ir(C2H4)2(acac)(g) + 1/2 chd(g) → Ir(s) + Hacac(g) + 1/2 C6H6(g) + 2 C2H4(g)", "electronic energy, and free energy at 200, 300 and 400 °C with each gas at 1 bar, in eV": {"rev-vdW-DF2": [-0.6, -2.27, -2.59, -2.9], "r²SCAN+rVV10": [-0.44, -2.1, -2.42, -2.73], "optB88-vdW": [-0.5, -2.17, -2.48, -2.79], "RPBE": [-0.84, -2.51, -2.82, -3.13]}, "agreement": "The functionals agree on the sign at 300 °C, where they differ by up to 0.40 eV, or 16% of its mean size.", "by_other_methods": {"about": "Enthalpy at 298 K, partly from measurement. The gases and the solid's free atoms are in each method, in Gaussians, with rev-vdW-DF2's vibrations. The atoms condense by their elements' measured enthalpies of sublimation (CRC Handbook, 2000), and a compound forms from its elements in rev-vdW-DF2. It has no spin–orbit coupling, whose lowering of a heavy atom would put deposition further downhill. No rate or simulation uses it. Against the tabulated enthalpies of 12 reductions of gaseous halides and oxides by H₂, the mean absolute error was 0.46 eV (20% of the mean size) in ωB97M-V, 0.55 (23%) in ωB97M(2) and 0.35 (15%) in CCSD(T). So ωB97M-V missed our pass mark (0.5 eV and 15%). On the 26 reactions by which the slabs' methods were checked, the mean absolute error was 0.72 eV (21% of the mean size) in ωB97M-V, 0.85 (25%) in ωB97M(2) and 0.32 (9.4%) in CCSD(T). On the 3 that burn ligands, the mean absolute error was 1.68 eV (2.7% of the mean size) in ωB97M-V, 1.68 (2.7%) in ωB97M(2) and 0.32 (2.1%) in CCSD(T) (on the 1 that gave a value). No scored case had Rh or Ir.", "enthalpy_at_25_°C_eV": {"CCSD(T)": -0.35, "ωB97M-V": -0.65, "ωB97M(2)": 0.08}}}, "doses": [{"dose": "Ir(C2H4)2(acac)", "sum": "Ir(C2H4)2(acac)(g) + 2 CCHCHCHC* → Ir(s) + Hacac(g) + CCHCHCHCC* + CCHCHC* + 2 C2H4(g)", "steps": [{"step": "Ir(C2H4)2(acac)(g) → Ir(C2H4)2(acac)*", "rev-vdW-DF2": [-2.49, 0.0, 3.6, 3.6, 3.6], "r²SCAN+rVV10": [-3.06, 0.0, 3.6, 3.6, 3.6], "optB88-vdW": [-2.48, 0.0, 3.6, 3.6, 3.6], "RPBE": [0.33, 0.33, -7.3, -6.5, -6.0]}, {"step": "CCHCHCHC* → CHCHCHC* + C*", "rev-vdW-DF2": [0.59, 1.66, -4.9, -1.9, 0.2], "r²SCAN+rVV10": [0.45, 1.64, -4.8, -1.8, 0.3], "optB88-vdW": [0.71, 1.67, -5.1, -2.1, 0.1], "RPBE": [0.73, 1.72, -5.6, -2.5, -0.3], "bonds_at_the_saddle": "C–C 2.58 Å", "log10_prefactor": 12.6}, {"step": "CCHCHCHC* + C* → CCHCHCHCC*", "rev-vdW-DF2": [0.56, 1.46, -2.6, 0.1, 2.0], "r²SCAN+rVV10": [0.75, 1.67, -4.9, -1.8, 0.4], "optB88-vdW": [0.4, 1.4, -1.9, 0.6, 2.5], "RPBE": [0.23, 1.27, -0.5, 1.8, 3.5], "bonds_at_the_saddle": "C–C 1.92 Å", "log10_prefactor": 12.9}, {"step": "CHCHCHC* → CCHCHC* + H*", "rev-vdW-DF2": [-0.28, 0.32, 11.0, 11.4, 11.7], "r²SCAN+rVV10": [-0.36, 0.27, 11.6, 11.9, 12.1], "optB88-vdW": [-0.21, 0.43, 9.9, 10.5, 11.0], "RPBE": [-0.22, 0.39, 10.3, 10.8, 11.2], "bonds_at_the_saddle": "C–H 1.46 Å", "log10_prefactor": 14.3}, {"step": "Ir(C2H4)2(acac)* + H* → Ir(C2H4)2* + Hacac*", "note": "Its top isn't a converged saddle, but is held where a learned potential's was.", "rev-vdW-DF2": [-0.41, 0.37, 10.7, 11.3, 11.7], "r²SCAN+rVV10": [-0.48, 0.55, 8.8, 9.7, 10.4], "optB88-vdW": [-0.3, 0.38, 10.6, 11.2, 11.6], "RPBE": [-0.61, 0.12, 13.0, 13.1, 13.1], "log10_prefactor": 14.6}, {"step": "Hacac* → Hacac(g)", "rev-vdW-DF2": [1.5, 1.5, 3.9, 6.5, 8.3], "r²SCAN+rVV10": [1.98, 1.98, -1.3, 2.2, 4.7], "optB88-vdW": [1.48, 1.48, 4.1, 6.7, 8.5], "RPBE": [-0.29, 0.0, 13.0, 13.1, 13.1], "log10_prefactor": 19.7}, {"step": "Ir(C2H4)2* → Ir(C2H4)* + C2H4*", "rev-vdW-DF2": [-0.24, 0.26, 10.0, 10.4, 10.7], "r²SCAN+rVV10": [-0.21, 0.28, 9.7, 10.2, 10.5], "optB88-vdW": [-0.24, 0.27, 9.8, 10.3, 10.6], "RPBE": [-0.31, 0.32, 9.4, 9.9, 10.2], "bonds_at_the_saddle": "Ir–C 2.86 Å", "log10_prefactor": 12.7}, {"step": "Ir(C2H4)* → Ir* + C2H4*", "rev-vdW-DF2": [0.68, 1.09, 0.6, 2.5, 3.9], "r²SCAN+rVV10": [0.74, 1.11, 0.4, 2.4, 3.8], "optB88-vdW": [0.67, 1.12, 0.3, 2.3, 3.7], "RPBE": [1.04, 1.48, -3.6, -0.9, 1.0], "bonds_at_the_saddle": "Ir–C 2.36 Å", "log10_prefactor": 12.1}, {"step": "C2H4* → C2H4(g)", "times": "2", "rev-vdW-DF2": [1.39, 1.39, 2.7, 5.1, 6.8], "r²SCAN+rVV10": [1.6, 1.6, 0.4, 3.2, 5.2], "optB88-vdW": [1.35, 1.35, 3.1, 5.5, 7.1], "RPBE": [0.61, 0.61, 11.0, 12.0, 12.7], "log10_prefactor": 17.3}, {"step": "Ir* → Ir(s)", "reaction_energy_eV": {"rev-vdW-DF2": -1.83, "r²SCAN+rVV10": -1.93, "optB88-vdW": -1.73, "RPBE": -1.72}}]}, {"dose": "chd", "sum": "1/2 chd(g) + CCHCHCHCC* + CCHCHC* → 1/2 C6H6(g) + 2 CCHCHCHC*", "steps": [{"step": "chd(g) → chd*", "times": "1/2", "rev-vdW-DF2": [-2.53, 0.0, 5.0, 4.9, 4.9], "r²SCAN+rVV10": [-2.96, 0.0, 5.0, 4.9, 4.9], "optB88-vdW": [-2.38, 0.0, 5.0, 4.9, 4.9], "RPBE": [-0.81, 0.0, 5.0, 4.9, 4.9]}, {"step": "chd* → cyclo[CH2CHCHCHCHCH]* + H*", "times": "1/2", "rev-vdW-DF2": [-0.48, 0.44, 9.2, 9.8, 10.3], "r²SCAN+rVV10": [-0.6, 0.4, 9.6, 10.2, 10.6], "optB88-vdW": [-0.42, 0.53, 8.2, 9.0, 9.6], "RPBE": [-0.35, 0.56, 7.9, 8.8, 9.4], "bonds_at_the_saddle": "C–H 1.48 Å", "log10_prefactor": 13.7}, {"step": "cyclo[CH2CHCHCHCHCH]* → C6H6* + H*", "times": "1/2", "rev-vdW-DF2": [-0.47, 0.44, 9.3, 9.9, 10.4], "r²SCAN+rVV10": [-0.54, 0.41, 9.6, 10.2, 10.6], "optB88-vdW": [-0.41, 0.54, 8.2, 9.0, 9.6], "RPBE": [-0.35, 0.55, 8.1, 9.0, 9.6], "bonds_at_the_saddle": "C–H 1.50 Å", "log10_prefactor": 13.8}, {"step": "C6H6* → C6H6(g)", "times": "1/2", "rev-vdW-DF2": [2.29, 2.29, -6.0, -1.8, 1.1], "r²SCAN+rVV10": [2.73, 2.73, -10.8, -5.8, -2.3], "optB88-vdW": [2.04, 2.04, -3.4, 0.3, 2.9], "RPBE": [0.5, 0.5, 13.0, 13.1, 13.1], "log10_prefactor": 18.3}, {"step": "CCHCHCHCC* → CCHCHCHC* + C*", "rev-vdW-DF2": [-0.56, 0.9, 4.0, 5.6, 6.7], "r²SCAN+rVV10": [-0.75, 0.92, 3.8, 5.4, 6.6], "optB88-vdW": [-0.4, 1.0, 3.0, 4.8, 6.0], "RPBE": [-0.23, 1.04, 2.5, 4.4, 5.7], "bonds_at_the_saddle": "C–C 1.92 Å", "log10_prefactor": 13.5}, {"step": "CCHCHC* + H* → CHCHCHC*", "rev-vdW-DF2": [0.28, 0.6, 6.7, 7.8, 8.5], "r²SCAN+rVV10": [0.36, 0.63, 6.4, 7.5, 8.3], "optB88-vdW": [0.21, 0.64, 6.3, 7.4, 8.2], "RPBE": [0.22, 0.61, 6.5, 7.7, 8.4], "bonds_at_the_saddle": "C–H 1.46 Å", "log10_prefactor": 13.0}, {"step": "CHCHCHC* + C* → CCHCHCHC*", "rev-vdW-DF2": [-0.59, 1.07, 1.6, 3.6, 5.1], "r²SCAN+rVV10": [-0.45, 1.19, 0.3, 2.5, 4.1], "optB88-vdW": [-0.71, 0.96, 2.7, 4.6, 5.9], "RPBE": [-0.73, 0.98, 2.5, 4.4, 5.7], "bonds_at_the_saddle": "C–C 2.58 Å", "log10_prefactor": 13.0}]}]}, "competing_reactions": {"fastest_steps_of_each_reactant_and_ligand": {"Ir(C2H4)2(acac)*": [{"step": "Ir(C2H4)2(acac)* + H* → Ir(C2H4)2* + Hacac*", "values": "as above"}, {"step": "Ir(C2H4)2(acac)* → Ir(CH3C(O)CC(CH3)O)(C2H4)2* + H*", "rev-vdW-DF2": [-0.61, 0.67, 8.8, 9.7, 10.4], "r²SCAN+rVV10": [-0.7, 0.67, 8.8, 9.7, 10.4], "optB88-vdW": [-0.52, 0.78, 7.6, 8.8, 9.6], "RPBE": [-0.67, 0.61, 9.4, 10.3, 10.9], "bonds_at_the_saddle": "C–H 1.59 Å", "log10_prefactor": 15.6}, {"step": "Ir(C2H4)2(acac)* → Ir(C2H4)2* + acac*", "note": "Its top is the highest of several saddles.", "rev-vdW-DF2": [-0.51, 0.44, 8.9, 9.6, 10.2], "r²SCAN+rVV10": [-0.61, 0.47, 8.6, 9.4, 10.0], "optB88-vdW": [-0.42, 0.46, 8.7, 9.5, 10.1], "RPBE": [-0.75, 0.32, 10.2, 10.7, 11.1], "bonds_at_the_saddle": "Ir–O 2.61 Å", "log10_prefactor": 13.5}, {"step": "Ir(C2H4)2(acac)* → Ir(C2H4)2(acac)(g)", "rev-vdW-DF2": [2.49, 2.49, -6.1, -1.5, 1.6], "r²SCAN+rVV10": [3.06, 3.06, -12.2, -6.6, -2.6], "optB88-vdW": [2.48, 2.48, -6.0, -1.5, 1.7], "RPBE": [-0.33, 0.0, 13.0, 13.1, 13.1], "log10_prefactor": 20.3}], "chd*": [{"step": "chd* → cyclo[CH2CHCHCHCHCH]* + H*", "values": "as above"}, {"step": "chd* → chd(g)", "rev-vdW-DF2": [2.53, 2.53, -7.9, -3.2, 0.0], "r²SCAN+rVV10": [2.96, 2.96, -12.5, -7.0, -3.3], "optB88-vdW": [2.38, 2.38, -6.3, -1.9, 1.1], "RPBE": [0.81, 0.81, 10.5, 11.9, 12.9], "log10_prefactor": 19.0}], "C2H4*": [{"step": "C2H4* → CH2CH* + H*", "rev-vdW-DF2": [-0.17, 0.28, 10.9, 11.2, 11.4], "r²SCAN+rVV10": [-0.25, 0.2, 11.7, 11.8, 12.0], "optB88-vdW": [-0.08, 0.4, 9.6, 10.1, 10.5], "RPBE": [-0.06, 0.39, 9.7, 10.2, 10.6], "bonds_at_the_saddle": "C–H 1.48 Å", "log10_prefactor": 13.6}, {"step": "C2H4* → C2H4(g)", "values": "as above"}, {"step": "C2H4* → 2 CH2*", "rev-vdW-DF2": [0.34, 1.45, -1.7, 0.9, 2.8], "r²SCAN+rVV10": [0.27, 1.45, -1.7, 0.9, 2.8], "optB88-vdW": [0.41, 1.52, -2.4, 0.4, 2.3], "RPBE": [0.42, 1.54, -2.6, 0.2, 2.1], "bonds_at_the_saddle": "C–C 2.07 Å", "log10_prefactor": 13.7}], "acac*": [{"step": "acac* → CH3C(O)CC(CH3)O* + H*", "rev-vdW-DF2": [-0.39, 0.5, 9.4, 10.2, 10.7], "r²SCAN+rVV10": [-0.48, 0.52, 9.2, 10.0, 10.5], "optB88-vdW": [-0.36, 0.51, 9.2, 10.0, 10.6], "RPBE": [-0.46, 0.32, 11.2, 11.7, 12.0], "bonds_at_the_saddle": "C–H 1.48 Å", "log10_prefactor": 14.5}, {"step": "acac* → CH3C(CH)O* + CH3CO*", "rev-vdW-DF2": [-0.71, 0.39, 9.1, 9.8, 10.3], "r²SCAN+rVV10": [-0.8, 0.41, 9.0, 9.7, 10.2], "optB88-vdW": [-0.7, 0.37, 9.3, 10.0, 10.4], "RPBE": [-0.94, 0.36, 9.5, 10.1, 10.6], "bonds_at_the_saddle": "C–C 2.10 Å", "log10_prefactor": 13.2}]}, "the_precursor_alone": {"about": "One dose and purge of the precursor on the clean face at 400 °C, in rev-vdW-DF2's simulation.", "gases_given_off_less_taken_up_per_nm2": {"H2(g)": 7.9, "CO(g)": 3.4, "Ir(C2H4)2(acac)(g)": -1.8, "C2H4(g)": 1.7, "C2H2(g)": 1.2, "Hacac(g)": 0.11, "CH2CO(g)": 0.0063}, "left_on_each_nm2": {"C*": 3.2, "CH*": 1.2, "C2*": 0.9, "CHC*": 0.27}, "one_of_its_routes": "Ir(C2H4)2(acac)(g) → Ir(s) + 2 C2H4(g) + 2 CO(g) + 5/2 H2(g) + 2 CH* + C*", "steps": [{"step": "Ir(C2H4)2(acac)(g) → Ir(C2H4)2(acac)*", "values": "as above"}, {"step": "Ir(C2H4)2(acac)* → Ir(CH3C(O)CC(CH3)O)(C2H4)2* + H*", "values": "as above"}, {"step": "Ir(CH3C(O)CC(CH3)O)(C2H4)2* → Ir(C2H4)2* + CH3C(O)CC(CH3)O*", "note": "Its lowest proposed path had no saddle. Any further barrier is the height of a pose on that path over the lowest one.", "rev-vdW-DF2": [-0.29, 0.11, 11.4, 11.6, 11.8], "r²SCAN+rVV10": [-0.39, 0.14, 11.2, 11.4, 11.6], "optB88-vdW": [-0.26, 0.06, 11.9, 12.0, 12.1], "RPBE": [-0.54, 0.1, 11.6, 11.7, 11.9], "log10_prefactor": 12.6}, {"step": "CH3C(O)CC(CH3)O* → CH3C(C)O* + CH3CO*", "rev-vdW-DF2": [-0.19, 0.73, 5.0, 6.3, 7.1], "r²SCAN+rVV10": [-0.17, 0.74, 4.9, 6.2, 7.1], "optB88-vdW": [-0.17, 0.83, 4.0, 5.4, 6.4], "RPBE": [-0.48, 0.88, 3.5, 5.0, 6.0], "bonds_at_the_saddle": "C–C 1.90 Å", "log10_prefactor": 12.7}, {"step": "Ir(C2H4)2* → Ir(C2H4)* + C2H4*", "values": "as above"}, {"step": "CH3C(C)O* → CH3CO* + C*", "rev-vdW-DF2": [-0.16, 0.63, 5.1, 6.3, 7.0], "r²SCAN+rVV10": [-0.36, 0.52, 6.3, 7.2, 7.8], "optB88-vdW": [-0.11, 0.71, 4.3, 5.6, 6.5], "RPBE": [0.12, 0.95, 1.7, 3.4, 4.6], "bonds_at_the_saddle": "C–C 1.96 Å", "log10_prefactor": 11.8}, {"step": "Ir(C2H4)* → Ir* + C2H4*", "values": "as above"}, {"step": "CH3CO* → CH2CO* + H*", "times": "2", "rev-vdW-DF2": [0.23, 0.95, 3.2, 4.7, 5.8], "r²SCAN+rVV10": [0.11, 0.88, 3.9, 5.4, 6.4], "optB88-vdW": [0.33, 1.08, 1.8, 3.5, 4.8], "RPBE": [0.49, 1.19, 0.6, 2.6, 4.0], "bonds_at_the_saddle": "C–H 1.48 Å", "log10_prefactor": 13.1}, {"step": "CH2CO* → CHCO* + H*", "times": "2", "rev-vdW-DF2": [-0.23, 0.38, 10.8, 11.3, 11.7], "r²SCAN+rVV10": [-0.17, 0.45, 10.1, 10.7, 11.2], "optB88-vdW": [-0.22, 0.42, 10.3, 10.9, 11.4], "RPBE": [-0.35, 0.26, 12.1, 12.4, 12.6], "bonds_at_the_saddle": "C–H 1.43 Å", "log10_prefactor": 14.7}, {"step": "CHCO* → CO* + CH*", "times": "2", "rev-vdW-DF2": [-1.31, 0.41, 9.4, 10.1, 10.6], "r²SCAN+rVV10": [-1.49, 0.37, 9.9, 10.5, 10.9], "optB88-vdW": [-1.3, 0.44, 9.2, 9.9, 10.4], "RPBE": [-1.37, 0.39, 9.6, 10.3, 10.8], "bonds_at_the_saddle": "C–C 1.66 Å", "log10_prefactor": 13.7}, {"step": "C2H4* → C2H4(g)", "times": "2", "values": "as above"}, {"step": "CO* → CO(g)", "times": "2", "rev-vdW-DF2": [2.18, 2.18, -6.5, -2.7, 0.0], "r²SCAN+rVV10": [2.43, 2.43, -9.2, -4.8, -1.8], "optB88-vdW": [2.13, 2.13, -6.0, -2.3, 0.4], "RPBE": [1.8, 1.8, -2.5, 0.7, 2.9], "log10_prefactor": 16.5}, {"step": "2 H* → H2*", "times": "5/2", "rev-vdW-DF2": [0.96, 1.01, 4.0, 6.0, 7.3], "r²SCAN+rVV10": [1.18, 1.19, 2.2, 4.4, 6.0], "optB88-vdW": [0.88, 0.95, 4.7, 6.5, 7.8], "RPBE": [0.77, 0.93, 4.9, 6.7, 7.9], "bonds_at_the_saddle": "H–H 0.76 Å", "log10_prefactor": 14.9}, {"step": "H2* → H2(g)", "times": "5/2", "rev-vdW-DF2": [0.05, 0.05, 11.1, 11.0, 11.0], "r²SCAN+rVV10": [0.06, 0.06, 11.0, 10.9, 10.9], "optB88-vdW": [0.06, 0.06, 11.0, 10.9, 10.9], "RPBE": [-0.02, 0.0, 11.8, 11.6, 11.5], "log10_prefactor": 11.4}, {"step": "Ir* → Ir(s)", "values": "as above"}]}, "by_thermodynamics": {"about": "Each reactant's most favourable overall reaction by itself or with the film, whatever its rate, among the calculated solids and this network's gases, by rev-vdW-DF2's free energy at 300 °C.", "Ir(C2H4)2(acac)": {"reaction": "Ir(C2H4)2(acac)(g) → Ir(s) + 17/4 C(s) + CO2(g) + 15/4 CH4(g)", "electronic energy, and free energy at 200, 300 and 400 °C with each gas at 1 bar, in eV": {"rev-vdW-DF2": [-4.35, -6.82, -7.28, -7.73], "r²SCAN+rVV10": [-4.37, -6.84, -7.31, -7.76], "optB88-vdW": [-4.28, -6.75, -7.21, -7.66], "RPBE": [-4.21, -6.68, -7.14, -7.59]}, "agreement": "The functionals agree on the sign at 300 °C, where they differ by up to 0.17 eV, or 2% of its mean size."}, "chd": {"reaction": "chd(g) → 4 C(s) + 2 CH4(g)", "electronic energy, and free energy at 200, 300 and 400 °C with each gas at 1 bar, in eV": {"rev-vdW-DF2": [-2.61, -3.19, -3.29, -3.38], "r²SCAN+rVV10": [-2.76, -3.33, -3.44, -3.53], "optB88-vdW": [-2.65, -3.22, -3.32, -3.42], "RPBE": [-2.14, -2.71, -2.81, -2.91]}, "agreement": "The functionals agree on the sign at 300 °C, where they differ by up to 0.63 eV, or 20% of its mean size."}}, "decomposition_in_the_gas": {"method": "Single points in Gaussian bases in our DFT code, on PBE0-D3(BJ) structures, for the single steps that a search with the learned potential OrbMol-v2 found likeliest. Saddles have transition-state theory's rates, and bonds that break without one a ceiling, from rejoining at every collision. The rates are for 10 Pa of the vapour in 100 Pa of N2, and are forward ones alone, so less is lost where the products rejoin. Surfaces, chains and routes of several steps aren't counted, and can be far faster. Against 5 measured rates of silanes' and aluminium alkyls' eliminations at high pressure, the rates were off by a mean factor of 18.1 in ωB97M-V, 19.8 in PBE0-D3(BJ) and 86.0 in r²SCAN-D4. As free-energy barriers, in ωB97M-V, 8 differences between them of over 0.2 eV (0.68 on average) were 29% off, and 100% had the right sign. So ωB97M-V missed our pass mark (tenfold, with differences under 50% off and 85% right in sign). No transition metal's rate was checked, nor the slowing at low pressure. These rates aren't in the simulation.", "Ir(C2H4)2(acac)": {"no_result": "It isn't given here."}, "chd": {"fastest_at_400_°C": "chd → cyclo[CH2CHCHCHCHCH] + H", "doubts": ["A molecule with a ring or a multiple bond often falls apart fastest by a shift of hydrogen, a retro-ene step or its ring's opening, which the total lacks."], "log10 of a ceiling on the calculated channels' forward rate per second at 200, 300 and 400 °C": {"ωB97M-V": [-17.9, -11.9, -7.6], "PBE0-D3(BJ)": [-15.8, -10.2, -6.2], "r²SCAN-D4": [-14.8, -9.3, -5.4], "ωB97M(2)": [-18.4, -12.3, -7.9], "CCSD(T)": [-18.5, -12.3, -8.0]}}}}, "simulated_growth": {"about": "Simulated every 25 °C. Growth is the metal's atoms a nm² in the last cycle, and counts from 0.15. It's unlimited, as in chemical vapour deposition, if it's over 30 or if a dose of the precursor by itself still deposits over a quarter as much after 200 to 1,900 s of it, on the shared steps, which lack any traps or routes that this cycle's add. That deposit may then still be changing, by tenfold or more. What one reactant deposits otherwise is named at about that share, and etching is a net loss of the metal. Such rates assume an endless supply of gas. Self-limited growth needn't be saturated, since the cycle may clear the residues that stop a reactant by itself. A window is where growth is self-limited, the metal's share of the deposit is within 9 at.% of the film's, the precursor doesn't go on depositing with its residues, and no foreign solid is named. One is named only if it's favoured at the end of every dose (in unlimited growth, of the precursor's), among the elements and the incomplete set of compounds, nearly all binary, that were calculated. The face also has to hold over one atom a nm² of each of its foreign elements, even if only in whole ligands, so a solid may be favoured within a window too. Of several, the one that gains most for each of its atoms is named, though another may be more stable. Where the cycles swing, and no solid passes that test in all of them, one that passes it in over half of them is named. Wherever growth passed those tests as self-limited, up to five cycles were also run with the precursor's dose 100 times as long, and likewise with that of any co-reactant with Al or Zn. The precursor's part of a deposit is its metal, and that co-reactant's is all the rest. Unless that part was then under 4.5 atoms a nm², or under 7.5 times the usual growth, whole runs followed with the dose 10 and 100 times as long, and one that swings gives its mean. A rise from one length to the next is steep if each usual dose's length adds over 0.15 atoms a nm², and over a quarter of the usual growth. Growth doesn't count as self-limited where that part passes 45 atoms a nm² (80 for the precursor on a metal, with a co-reactant of Si or B, or with one of Al or Zn where the precursor alone deposits under 0.15) with or after a steep rise, even if it then levels off. Where the hundredfold dose gave under 45, but over 13.5 and over 22.5 times the usual growth, a dose 1,000 times as long was run too, which counts only if its own rise is steep. All those runs start from the clean face, which a longer dose can poison sooner, so a rise can be missed. The amounts are given up to 400 °C, and not for the further runs. All four functionals put every checked deposition from a halide, a carbonyl or RuO4 too far uphill, by about half of its enthalpy's mean size, so a lack of growth, or etching, may be false even where they agree.", "doubt": "The precursor's carbon has no sink in the model's main runs, so any that stays shuts the face, and limits the growth by assumption. A lack of deposition by the precursor alone, or a window's upper end, is therefore no sign that it's stable. In the other limit, if its carbon can also become graphite with no barrier, which may be too easy, the precursor alone first goes on depositing at 150 °C in rev-vdW-DF2. Only bare C atoms and chains become graphite, so any other fragments can jam the face, and delay that by over 100 K. At 275 °C in optB88-vdW the cycles don't settle, but swing, and their mean is given. Such swings need the model's uniform layer, and may not be real. Whether rev-vdW-DF2 has a window rests on which adsorbates are assumed to crowd each other.", "rev-vdW-DF2": {"outcomes": {"50 to 75 °C": "no growth of Ir", "100 to 650 °C": "no growth of Ir, with solid C favoured"}, "°C": [100, 150, 200, 250, 300, 350, 400], "Ir in a cycle": [0.12, 0, 0.011, 0, 0, 0, 0], "Ir from the precursor alone, with no sink for its carbon": [0.024, 0, 0, 0, 0.037, 0.18, 0.4], "Ir from the precursor alone, if its residues can form solids, and its carbon graphite, with no barrier": [0.028, 0.17, 2.0, 25, 220, 1400, 6400], "still_changing_in_the_last_cycle": "225 °C", "earlier_cycles_that_did_grow_where_the_last_doesn't,_if_ten_or_more": {"100 °C": 43}, "where_the_layer_swings_from_cycle_to_cycle_so_that_the_last_ones'_mean_is_given": "250 and 525 °C", "C left in broken ligands by its first dose": [9.4, 9.5, 10, 11, 9.8, 8.1, 6.7], "at_400_°C_where_the_cycles_give_no_growth": {"left_on_each_nm2": {"CCHCHC*": 3.0, "CCHCHCHC*": 1.2, "CCHCHCHCC*": 0.053}, "most_limiting_step": "The face is still slowly filling with C, of which the doses remove less than they bring."}}, "r²SCAN+rVV10": {"outcomes": {"50 to 100 °C": "no growth of Ir", "125 to 175 °C": "no growth of Ir, with solid C favoured", "200 to 250 °C": "no growth of Ir", "275 to 650 °C": "no growth of Ir, with solid C favoured"}, "°C": [100, 150, 200, 250, 300, 350, 400], "Ir in a cycle": [0.02, 0.016, 0.0062, 0.019, 0, 0, 0], "Ir from the precursor alone, with no sink for its carbon": [0.016, 0, 0, 0, 0.021, 0.11, 0.4], "Ir from the precursor alone, if its residues can form solids, and its carbon graphite, with no barrier": [0.017, 0.031, 0.45, 4.9, 44, 300, 1600], "still_changing_in_the_last_cycle": "150 °C", "earlier_cycles_that_did_grow_where_the_last_doesn't,_if_ten_or_more": {"125 °C": 20}, "where_the_layer_swings_from_cycle_to_cycle_so_that_the_last_ones'_mean_is_given": "275 °C", "C left in broken ligands by its first dose": [11, 11, 11, 9.8, 10, 9.6, 8.7], "at_400_°C_where_the_cycles_give_no_growth": {"left_on_each_nm2": {"CCHCHC*": 4.2, "CCHCHCHC*": 0.17}, "most_limiting_step": "C2H2* → C2H2(g), in the dose and purge of chd. Its barrier on the bare face is 3.38 eV. Made ten times faster both ways, it raises the growth a few cycles later from 0.00059 to 0.0018, the most of 1 tried that pile up no residue. Over the last 20 of 200 more cycles the mean growth is 0.0019 with that haste, and 0.00058 without."}}, "optB88-vdW": {"outcomes": {"50 to 100 °C": "no growth of Ir, with solid C favoured", "125 °C": "self-limited growth, with solid C favoured", "150 to 500 °C": "no growth of Ir, with solid C favoured", "525 to 650 °C": "unlimited growth, with solid C favoured"}, "°C": [100, 150, 200, 250, 300, 350, 400], "Ir in a cycle": [0.083, 0, 0.022, 0.041, 0, 0, 0.0069], "Ir from the precursor alone, with no sink for its carbon": [0.018, 0, 0, 0.006, 0.094, 0.7, 2.2], "Ir from the precursor alone, if its residues can form solids, and its carbon graphite, with no barrier": [0.018, 0.24, 2.7, 32, 280, 1700, 7500], "still_changing_in_the_last_cycle": "125 °C", "earlier_cycles_that_did_grow_where_the_last_doesn't,_if_ten_or_more": {"150 °C": 18}, "where_the_layer_swings_from_cycle_to_cycle_so_that_the_last_ones'_mean_is_given": "275 °C", "C left in broken ligands by its first dose": [9.1, 9.1, 13, 14, 14, 10, 5.5], "at_100_°C_where_the_cycles_give_no_growth": {"left_on_each_nm2": {"CO*": 3.9, "Ir(C2H4)*": 2.1, "CH3C*": 0.17, "CH3CO*": 0.094}, "most_limiting_step": "None was found within a few cycles, but making CO* → CO(g) ten times faster both ways helps later. Over the last 20 of 200 more cycles the mean growth is 0.14 with that haste, and 0.08 without. No other step was followed so long."}}, "RPBE": {"outcomes": {"50 to 625 °C": "no growth of Ir", "650 °C": "no growth of Ir, with solid C favoured"}, "°C": [100, 150, 200, 250, 300, 350, 400], "Ir in a cycle": [0, 0, 0, 0, 0, 0, 0], "Ir from the precursor alone, with no sink for its carbon": [0, 0, 0, 0, 0, 0, 0], "Ir from the precursor alone, if its residues can form solids, and its carbon graphite, with no barrier": [0, 0, 0, 0, 0, 0, 0], "C left in broken ligands by its first dose": [0, 0, 0, 0, 0, 0, 0], "at_400_°C_where_the_cycles_give_no_growth": {"left_on_each_nm2": {}, "most_limiting_step": "Ir(C2H4)2(acac)* → Ir(C2H4)2* + acac*, in the dose and purge of Ir(C2H4)2(acac). Its barrier on the bare face is 0.32 eV. Made ten times faster both ways, it raises the growth a few cycles later from 4.3e-07 to 2.6e-06, the most of 32 tried that pile up no residue. Over the last 20 of 200 more cycles the mean growth is 2.6e-06 with that haste, and 4.2e-07 without."}}, "rev-vdW-DF2, if every adsorbate crowds every other": {"50 °C": "no growth of Ir", "75 to 100 °C": "no growth of Ir, with solid C favoured", "125 °C": "self-limited growth, with solid C favoured", "150 to 200 °C": "no growth of Ir, with solid C favoured", "225 to 250 °C": "self-limited growth", "275 to 300 °C": "no growth of Ir", "325 to 650 °C": "no growth of Ir, with solid C favoured"}}, "one_simulated_cycle": {"about": "Cycle 100 of rev-vdW-DF2's simulation at 400 °C, on each nm². Only the largest amounts are given.", "doses": [{"dose": "Ir(C2H4)2(acac)", "gases_given_off_less_taken_up": {"H2(g)": 0.013, "C2H4(g)": 0.0068, "CO(g)": 0.0062}, "left_after_its_purge": {"CCHCHC*": 3.0, "CCHCHCHC*": 1.2, "CCHCHCHCC*": 0.068}}, {"dose": "chd", "gases_given_off_less_taken_up": {"chd(g)": -11000, "C6H6(g)": 11000, "H2(g)": 11000}, "left_after_its_purge": {"CCHCHC*": 3.0, "CCHCHCHC*": 1.2, "CCHCHCHCC*": 0.053}}], "atoms_still_piling_up_in_each_cycle": {"H": 0.007, "C": 0.0054}}, "simulated_window_up_to_400_°C": {"rev-vdW-DF2": "none", "r²SCAN+rVV10": "none", "optB88-vdW": "none", "RPBE": "none", "agreement": "No functional has one.", "rev-vdW-DF2, if every adsorbate crowds every other": "225 to 250 °C", "self-limited growth, without the window's other conditions": {"rev-vdW-DF2": "none", "r²SCAN+rVV10": "none", "optB88-vdW": "125 °C", "RPBE": "none"}}}